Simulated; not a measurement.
{"formula": "Bi2Te3", "space_group": "R-3m", "property": "the elastic constants, and the bulk, shear and Young's moduli", "method": {"name": "small strains, starting from the crystal as relaxed in BEEF-vdW", "program": "VASP 6.6.1", "run_in": "BEEF-vdW", "as_run": ["VASP strained the relaxed crystal, in BEEF-vdW."], "by_quantity": ["bulk modulus: BEEF-vdW, Hill's mean"], "in_general": "The cell is strained slightly along each independent direction, its atoms are relaxed, and the elastic constants are read from the stresses, in the ground state's own method and magnetic order. The moduli are Hill's means for a dense polycrystal at 0 K. They say how a perfect crystal gives at first, and nothing of when it yields or breaks. Our DFT code, VASP or ABINIT gives the forces and stresses, and our own scripts fit the constants to them. Outside our DFT code they also relax the atoms, and they correct VASP's stress for its cutoff."}, "notes": ["VASP strained the relaxed crystal, in BEEF-vdW."], "caution": "Some of these results are doubtful; see the notes after them.", "structure": {"cell": {"a": 4.481, "c": 33.05}, "sites": [["Bi", "6c", 0, 0, 0.3964], ["Te", "3a", 0, 0, 0], ["Te", "6c", 0, 0, 0.218]], "relaxed_in": "BEEF-vdW", "starting_structure": "a measured one from the Crystallography Open Database"}, "values": {"bulk_modulus_in_GPa": 12, "shear_modulus_in_GPa": 10, "Young's_modulus_in_GPa": 22}, "notes_on_the_results": {"notes": ["Elastic constants in GPa (atoms relaxed under strains of about 1%, x along a and y in the plane of a and b): C₁₁ = 50.1, C₁₂ = 11.7, C₁₃ = 4.6, C₃₃ = 6.7, C₄₄ = 6.6, C₁₄ = −3.6.", "A polycrystal, by Hill's mean: bulk modulus 11.5 GPa, shear modulus 9.6 GPa, Young's modulus 22.5 GPa, Poisson's ratio 0.17. The crystal is so anisotropic that the mean is only a rough guide, since Reuss's and Voigt's bounds put the bulk modulus between 6.5 and 16.5 GPa and the shear modulus between 6.9 and 12.2 GPa."]}, "run_times": {"this_calculation": ["The learned potential PET-OMat, finite-difference Hessian to precondition DFT's relaxation, 5 runs (5 atoms): 8 to 10 s each on 4 vCPUs (AMD EPYC), summing to 45 s.", "VASP, BEEF-vdW relaxation in a fixed cell for the elastic constants, 5 runs (5 atoms, 338 k-points): from 3.4 min (3 steps) to 11 min (4 steps) on 16 vCPUs (AMD EPYC), summing to 37 min.", "VASP, BEEF-vdW single point for the elastic constants (5 atoms, 338 k-points): 69 s on 16 vCPUs (AMD EPYC).", "Together these used 10 vCPU-hours."]}}